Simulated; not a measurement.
{"formula": "FePtO2", "space_group": "R-3m", "property": "magnetic ordering temperature, exchange couplings and magnons", "method": {"name": "r²SCAN linear response, with a classical Monte Carlo", "program": "The DFT code and UppASD 6.0.2"}, "notes": ["These values belong to the calculated collinear order, which may well not be the real one, and another order would have others.", "The spins are turned slightly, with all the electrons free to relax, and the energy is mapped on E = −Σ J e·e over pairs of unit vectors, so a positive J favours parallel spins.", "The response leaves out the U with which the crystal was relaxed.", "The model leaves out anisotropy, which can hold a collinear order against a small gain.", "The Curie–Weiss temperature is much rougher than an ordering temperature, and can have the wrong sign where couplings compete.", "A coupling's neighbours are the number of such pairs that an atom of its first site has, on average.", "The values leave out spin–orbit coupling.", "The remaining notes are on the crystal's structure and ground state.", "r²SCAN+U can choose the wrong magnetic order, or give one to a crystal that really has none."], "caution": "Some of these results are doubtful; see the notes after them.", "values": {"neel_temperature_K": null, "mean_field_temperature_K": null, "curie_weiss_temperature_K": -325, "model_keeps_the_order": false, "magnon_bandwidth_meV": null, "mean_spins_with_what_they_induce_μB": {"Fe": 4.77}, "chief_couplings": [{"pair": "Fe–Fe", "distance_Å": 2.96, "neighbours": 2, "spins": "opposed", "J_meV": -13.9}, {"pair": "Fe–Fe", "distance_Å": 2.96, "neighbours": 2, "spins": "parallel", "J_meV": -9.0}, {"pair": "Fe–Fe", "distance_Å": 2.96, "neighbours": 2, "spins": "opposed", "J_meV": -5.4}, {"pair": "Fe–Fe", "distance_Å": 5.12, "neighbours": 2, "spins": "opposed", "J_meV": -1.4}, {"pair": "Fe–Fe", "distance_Å": 5.12, "neighbours": 4, "spins": "parallel", "J_meV": -0.9}, {"pair": "Fe–Fe", "distance_Å": 5.92, "neighbours": 6, "spins": "67% opposed", "J_meV": 0.39}, {"pair": "Fe–Fe", "distance_Å": 6.36, "neighbours": 6, "spins": "67% opposed", "J_meV": {"from": -6.2, "to": -3.6}}, {"pair": "Fe–Fe", "distance_Å": 7.01, "neighbours": 6, "spins": "33% opposed", "J_meV": 1.2}, {"pair": "Fe–Fe", "distance_Å": 7.61, "neighbours": 12, "spins": "33% opposed", "J_meV": {"from": -0.31, "to": 0.13}}]}, "structure": {"cell": {"a": 2.959, "c": 18.379}, "sites": [["Fe", "3a", 0, 0, 0], ["Pt", "3b", 0, 0, 0.5], ["O", "6c", 0, 0, 0.3907]], "relaxed_in": "r²SCAN+U (U = 2.5 eV on Fe)", "starting_structure": "a calculated one from the Open Quantum Materials Database"}, "ground_state": {"method": "r²SCAN+U", "program": "dft", "energy_above_hull_meV_per_atom": 72, "magnetic_order": "antiferromagnetic"}, "notes_on_the_results": {"notes": ["An oxide or a halide without a gap is often a false metal, whose couplings can be far from the real crystal's.", "In this calculation it is a metal. The moment on O (0.10 μB) counts as induced, and not as a spin. Induced moments are by Hirshfeld's partitioning.", "All of one atom's couplings add up to: Fe +29.4 meV. In such a sum each counts as positive where it favours this order. The model fades them out between 12 and 24 Å, and each sum is of the faded ones, though the chief couplings are given whole. Pairs that the crystal's symmetry relates have different couplings in this order, which no Heisenberg model on a rigid lattice would give. One cause may be that the order strains the cell, so that the pairs' lengths differ from those listed by up to 0.03 Å. The couplings are therefore averaged, and then add up to: Fe +27.1 meV. In the model, parallel spins lie 56 meV per spin above this order, with the structure held.", "Cooled in UppASD, the model ends in another collinear order, 7.0 meV per spin below this order. That gain is 34.0% of the cooled state's energy. In that state the Fe–Fe pairs at 2.96 Å that are opposed in this order have a mean cosine of −0.50, and the Fe–Fe pairs at 2.96 Å that are parallel in this order have a mean cosine of 0.00. That is for the averaged couplings. With those that were calculated, a small turn lowers this order's energy markedly, so a canted state or another order may lie lower.", "In a classical Monte Carlo (UppASD) the cooled state orders at 93 K, against 159 K in mean field. Since that state isn't the collinear order that was calculated, neither of its temperatures is given as a value. Couplings from small turns may not hold so far from the calculated order, so they suggest only that turning some spins would lower it.", "The response is on a k-mesh of 480 points, with a smearing of 0.1 eV.", "A metal's distant couplings converge slowly. In our test on 142 metals of up to 16 atoms, by the force theorem, a k-mesh 1.5 times as fine, with the couplings faded out by 36 Å, changed the mean-field temperature by a median 1%. It changed those stiffnesses and magnon speeds that we would give as values by a median 3%, and one in ten by over 14%, and it reversed the order's stability against small turns in 9 of the metals.", "The remaining notes are on the crystal's structure and ground state.", "In its magnetic order, a distortion strains the crystal by up to 0.3% and shifts atoms by up to 0.01 Å, which is averaged out in the structure that is given.", "The crystal comes out as a metal with its U, which suits insulators: a U favours moments, and an order of charges or orbitals that would open a gap can be missed."]}, "run_times": {"this_property": ["r²SCAN single point (16 atoms, 84 k-points, spin-polarised, light settings): 44 s on 4 vCPUs (AMD EPYC).", "r²SCAN single point with exchange couplings (16 atoms, 480 k-points, spin-polarised): 20 min on 16 vCPUs (Intel Xeon).", "UppASD, classical Heisenberg Monte Carlo temperature scan with the model's ground state (4 spins and 2,464 couplings per cell, supercells of some thousands of spins): 7.0 min on 2 vCPUs (Intel Xeon).", "Together these used 5.7 vCPU-hours."]}}